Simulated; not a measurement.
{"formula": "Ba3Ge2Si2", "space_group": "C2/m", "property": "plasma frequency and Fermi velocity", "method": {"name": "r²SCAN", "program": "The DFT code and BoltzTraP2 26.3.1", "known_error": "In our tests on 28 metals, its plasma frequencies missed the measured ones by 13% in the median and were mostly too high, most of all in the magnets Fe and FeSn, at 1.7 and 2.6 times the measured."}, "notes": ["BoltzTraP2 interpolated the bands from 16644 irreducible k-points. The sums over the Fermi surface are at 300 K, without spin–orbit coupling. The plasma frequency is Drude's, unscreened. All electrons are taken to have one mean free path λ, which isn't calculated. Correlations that make electrons heavier are left out."], "caution": "The crystal's structure or ground state is in some doubt; see the notes after the results.", "structure": {"cell": {"a": 12.149, "b": 4.467, "c": 9.234, "beta": 120.93}, "sites": [["Ba", "2a", 0, 0, 0], ["Ba", "4i", 0.169, 0, 0.631], ["Ge", "4i", 0.4849, 0, 0.7035], ["Si", "4i", 0.3058, 0, 0.0562]], "relaxed_in": "r²SCAN", "starting_structure": "a calculated one from the Alexandria database"}, "values": {"plasma_frequency_eV": 2.2, "rms_fermi_velocity_1e5_m_per_s": 4.2, "resistivity_times_mean_free_path_1e-16_ohm_m2": 45.3, "lowest_plasma_frequency_eV": 1.28, "highest_plasma_frequency_eV": 2.81, "resistivity_times_mean_free_path_along_best_axis_1e-16_ohm_m2": 28.9, "resistivity_times_mean_free_path_along_worst_axis_1e-16_ohm_m2": 113}, "ground_state": {"method": "r²SCAN", "program": "dft", "energy_above_hull_meV_per_atom": 58, "magnetic_order": "none"}, "notes_on_the_results": {"notes": ["The plasma frequency is 2.81 eV at 10° from c, 2.23 along b and 1.28 at 10° from the normal to the bc plane, with a root mean square of 2.20. On their own k-mesh, these sums have 0.32 states per eV and atom at the Fermi level.", "The resistivity times λ is 28.9 × 10⁻¹⁶ Ω m² at 10° from c, 43.9 along b and 113 at 10° from the normal to the bc plane, with a harmonic mean of 45.3.", "The remaining notes are on the crystal's structure and ground state.", "Another structure of this formula, one from OQMD in space group Immm, lies 32 meV per atom below the crystal."]}, "run_times": {"this_property": ["r²SCAN single point with band energies, 17 runs (7 atoms, 240 k-points): from 6 s (bands at 104 k-points) to 56 s (bands at 2,774 k-points) on 16 vCPUs, summing to 7.6 min.", "BoltzTraP2, band interpolation and Boltzmann transport, 4 runs (7 atoms, 5 bands): from 2 s (104 irreducible k-points) to 17 s (1,970 irreducible k-points) on 4 vCPUs (Intel Xeon), summing to 26 s.", "BoltzTraP2, band interpolation and Boltzmann transport, 2 runs (7 atoms, 5 bands): 83 s (5,728 irreducible k-points) and 19 min (16,644 irreducible k-points) on 32 vCPUs (Intel Xeon).", "Together these used 13 vCPU-hours."]}}